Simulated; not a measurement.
{"formula": "AuVO4", "space_group": "Cc", "property": "one free layer's structure and bands, and the energy to peel it off the crystal", "method": {"name": "r²SCAN+rVV10, with HSE06 for the gap that is marked so", "program": "dft", "known_error": "In our tests its exfoliation energies lay within the wide scatter of measurements for three crystals and 35% under the one measurement for a fourth, the gaps of 11 monolayers were on average a fifth narrower than tunnelling spectra give on a substrate (which itself narrows them), and the ionisation energies of three dichalcogenides were within 0.15 eV of the usual values on a substrate, so that with the narrow gaps their affinities came out 0.4 to 0.6 eV too large, while wide-gap BN's ionisation energy was 1.5 eV too small. Those tests were all without HSE06."}, "notes": ["Here k is in the reciprocal vectors of the layer's cell.", "The layer's other figures leave out spin–orbit coupling.", "The layer was relaxed with about 14 Å of vacuum between its images, keeping its symmetry, and wasn't tested for distortions or unstable vibrations. Its cell is converged to about 0.3% by its stress, with any steps made between relaxations in fixed cells.", "The space group and the ground state are the bulk crystal's, as are the sizes of the errors in the later notes, though their warnings about the method hold for the layer too.", "The remaining notes are on the crystal's structure and ground state.", "In our tests on compounds of Rh, Ir, Pd, Pt or Au with oxygen or a halogen, the gap in r²SCAN+rVV10 was typically 30 to 50% narrower than HSE06's, which may itself be too wide.", "With spin–orbit coupling a gap in r²SCAN+rVV10 is usually too narrow, so it needn't be nearer the real one than the gap without."], "caution": "Some of these results are doubtful; see the notes after them.", "values": {"exfoliation_energy_meV_per_Å2": 20.7, "exfoliation_energy_meV_per_atom": 59, "layer_band_gap_eV": 1.99, "layer_gap_is_direct": null, "layer_least_direct_gap_eV": 2.08, "layer_least_direct_gap_at": "k = (0.5, −0.5)", "layer_band_gap_hse06_eV": 3.15, "layer_band_gap_with_spin_orbit_eV": 1.92, "layer_ionisation_energy_eV": 7.79, "layer_electron_affinity_eV": 5.81, "layer_magnetic_order": "none", "layer_thickness_between_outermost_nuclei_Å": 3.83, "layer_strain_when_freed_percent": {"least": -3.2, "greatest": 0.3}, "layer_spacing_in_the_crystal_Å": 5.31, "shortest_contact_between_layers_Å": 2.72}, "structure": {"free_layer": {"layer_group_in_its_standard_setting": "p11a", "cell": {"a": 5.725, "b": 6.057, "gamma": 108.52}, "columns": ["element", "x", "y", "height_Å"], "atoms": [["Au", 0.4993, 0.4982, -1.276], ["Au", 0.9993, 0.9982, 1.276], ["V", 0.9041, 0.3726, -1.027], ["V", 0.4041, 0.8726, 1.027], ["O", 0.6364, 0.2488, -1.915], ["O", 0.1554, 0.3544, -1.88], ["O", 0.8549, 0.6399, -0.782], ["O", 0.3856, 0.7452, -0.522], ["O", 0.8856, 0.2452, 0.522], ["O", 0.3549, 0.1399, 0.782], ["O", 0.6554, 0.8544, 1.88], ["O", 0.1364, 0.7488, 1.915]], "relaxed_in": "r²SCAN+rVV10"}, "bulk_crystal": {"cell": {"a": 5.726, "b": 10.612, "c": 6.182, "beta": 106.97}, "sites": [["Au", "4a", 0, 0.1321, 0], ["V", "4a", 0.0937, 0.3377, 0.6253], ["O", "4a", 0.1041, 0.1894, 0.7401], ["O", "4a", 0.147, 0.3222, 0.3639], ["O", "4a", 0.3435, 0.0819, 0.1454], ["O", "4a", 0.3622, 0.4174, 0.7546]], "relaxed_in": "r²SCAN+rVV10", "starting_structure": "a calculated one from the Alexandria database"}}, "ground_state": {"method": "r²SCAN+rVV10", "program": "dft", "energy_above_hull_meV_per_atom": 137, "magnetic_order": "none"}, "notes_on_the_results": {"notes": ["The layer's gap comes out indirect, with its valence top at Γ and its conduction bottom at k = (0.5, −0.5), but by under 0.1 eV, too little for the method to settle.", "In HSE06, by the DFT code, at the same positions and without spin–orbit coupling, the layer's gap is 3.15 eV, indirect by 0.12 eV. The crystal's gap in HSE06 is 3.01 eV.", "In the DFT code's r²SCAN+rVV10, the layer's gap is 1.92 eV with spin–orbit coupling and 1.99 eV without.", "The shortest contact between the crystal's layers is Au–O, which may be partly a chemical bond, unlike those in the van der Waals crystals of our tests."]}, "run_times": {"this_property": ["r²SCAN+rVV10 single point, 8 runs (12 atoms): from 14 s (12 k-points, cell with vacuum) to 18 s (80 k-points) on 4 vCPUs (AMD EPYC), summing to 2.2 min.", "r²SCAN+rVV10 relaxation in a fixed cell, 6 runs (12 atoms, 16 k-points, cell with vacuum): from 9 s (6 steps) to 13 s (5 steps) on 16 vCPUs (AMD EPYC), summing to 67 s.", "r²SCAN+rVV10 single point with band energies, 2 runs (12 atoms, 16 k-points, bands at 51 k-points, cell with vacuum): 14 to 15 s each on 16 vCPUs (AMD EPYC).", "r²SCAN+rVV10 single point with band energies, 2 runs (12 atoms, 16 k-points, bands at 10 k-points, cell with vacuum): 22 to 23 s each on 4 vCPUs (AMD EPYC).", "HSE06 single point with band energies (12 atoms, 16 k-points, bands at 3 k-points, cell with vacuum): 21 s on 32 vCPUs (AMD EPYC).", "HSE06 single point with band energies (12 atoms, 4×4×4 k-mesh, bands at 4 k-points): 23 s on 16 vCPUs (AMD EPYC).", "r²SCAN+rVV10+SOC single point with band energies (12 atoms, 12 k-points, bands at 14 k-points, cell with vacuum): 22 s on 16 vCPUs (AMD EPYC).", "Together these used 60 vCPU-minutes."]}}